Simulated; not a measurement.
{"formula": "KNa2YSi6O15", "space_group": "Imma", "property": "point defect", "of": {"defect": "Ba on K's site"}, "method": {"name": "r²SCAN supercell at one k-point, searched from several starting structures in PBEsol, relaxed in VASP, given its energies by single points in our DFT code, corrected for its size, and set against HSE06's band edges", "program": "VASP 6.6.1 for the supercells' structures, with our DFT code for their energies, our DFT code for the band edges and the permittivity, and pydefect 0.10.1 for the correction", "known_error": "Twenty donors' levels were 0.15 eV from measured ones on average, but the seven deeper than 0.1 eV were 0.4 off and the worst 1.4; formation energies were 0.5 eV off for Schottky and Frenkel pairs, nearly all in halides, and a like calculation of neutral oxygen vacancies was 0.8 eV off. All those tests but the oxygen vacancies' had VASP's energies for the supercells, and not our DFT code's. The cells weren't relaxed again in our DFT code, which would usually change the energies only slightly."}, "notes": ["Charges from +1 to −1 were calculated, in a supercell of 100 atoms whose images lie 10.1 Å apart. There, at one mean-value k-point, away from Γ, VASP relaxed eleven defect structures with PBEsol, and then, with r²SCAN, the best at each charge that the defect held. A relaxation stops, often at its first step in the second functional, once it is predicted to gain under 4 meV more in the first or 8 meV in the second, and that gain is counted. One that runs out of steps may have up to 50 meV left. The size correction (after Kumagai and Oba) uses a static permittivity of 5.8 to 7.6 by axis.", "The remaining notes are on the crystal's structure and ground state.", "The gap in r²SCAN is typically 20 to 30% too narrow, by our tests."], "caution": "Some of these results are doubtful; see the notes after them.", "values": {"host_band_gap_eV": 6.71, "stable_charges": [1, 0], "further_charges_may_be_stable": true, "transition_levels": [{"charges": "+1/0", "above_valence_band_eV": null, "below_conduction_band_eV": null}], "formation_energy_with_fermi_level_at_valence_band_top_eV": {"+1": -4.51, "0": null, "-1": 8.6}, "formation_energy_with_fermi_level_in_mid_gap_eV": -1.15, "growth_for_these_energies": {"favours_the_defect": "most", "chemical_potentials_from_elements_at_0_K_eV": {"Ba": -2.59, "K": -1.48}, "in_equilibrium_with": ["elemental Si", "solid Na₃YSi₆O₁₅ from the Materials Project", "solid BaSi₂O₅ from the Materials Project", "solid NaBa₃Y₃Si₆O₂₀ from the Materials Project"]}, "unpaired_electrons": {"+1": 0, "0": 1}}, "structure": {"cell": {"a": 8.567, "b": 14.973, "c": 10.611}, "sites": [["K", "4e", 0, 0.25, 0.1803], ["Na", "8g", 0.25, 0.508, 0.25], ["Y", "4a", 0, 0, 0], ["Si", "8h", 0, 0.15, 0.7154], ["Si", "16j", 0.1722, 0.1456, 0.4686], ["O", "4e", 0, 0.25, 0.7749], ["O", "8h", 0, 0.0724, 0.8163], ["O", "8h", 0, 0.1202, 0.408], ["O", "8i", 0.2043, 0.25, 0.429], ["O", "16j", 0.1526, 0.1391, 0.6218], ["O", "16j", 0.1906, 0.0862, 0.0847]], "relaxed_in": "r²SCAN", "starting_structure": "a calculated one from the Materials Project"}, "ground_state": {"method": "r²SCAN", "program": "our DFT code", "energy_above_hull_meV_per_atom": 0, "magnetic_order": "none"}, "notes_on_the_results": {"notes": ["Aligned by the mean electrostatic potential, HSE06's valence-band top lies 0.84 eV below r²SCAN's, and its conduction-band bottom 0.28 eV above r²SCAN's, whose gap is 5.60 eV with the supercell's settings. Unless it is said below, a deep level stays put while those edges move, so its depth changes by that edge's shift.", "The formation energies and levels are from single points in our DFT code with r²SCAN, at the same k-point, on the structures that VASP relaxed: the perfect cell's and the defect's at charges of +1 and −1, and also as the trapped electron distorts it. The elements' energies are our DFT code's too, as the chemical potentials are. The structures, the spins, the orbitals that decide which states count and the relaxation that follows a capture are VASP's. So are r²SCAN's own gap and band edges above.", "It isn't known whether the defect can turn negative.", "At a charge of +1, it has 10 O at 2.76 to 3.14 Å, where K had 10 O at 2.79 to 3.17 Å. At a charge of 0 the defect has the localised electron. 32% of its orbital is on one Si, with 52% in all on three O nearby. The Si's 4 bonds to O, of 1.59 to 1.65 Å, lengthen by between 0.07 and 0.15 Å. The Si moves 0.35 Å relative to those neighbours.", "At a charge of −1 it or the atoms near it can rearrange, but the best such structure that was found misses being stable by 0.34 eV where it comes nearest: it has 9 O at 2.82 to 3.12 Å, where K had 10 O at 2.79 to 3.17 Å (of which 1 O is now 4.44 Å away), and one O atom has moved 1.5 Å away from the defect's site.", "The following capture's numbers are only for information, and aren't settled, since the energy of one of its two charges isn't. At a charge of 0 the defect can capture a hole from the valence-band top, which frees 6.06 eV. The atoms then move, by 3.5 amu^½ Å in mass-weighted distance, and give 2.63 eV to phonons, so the emission peaks at 3.43 eV. Of that relaxation, 0.33 eV is the correction for the cell's size, mostly for the ions' polarisation beyond it. The motion and its forces are only those within the cell. By the forces that set off that motion, the phonons' mean energy is 69 meV, and so the Huang–Rhys factor is 38. That makes the band 1.01 eV wide at half its height in the cold, and 1.08 eV at 300 K. The two states' parabolas cross 1.1 eV up, which is the classical barrier to capture without light. Any error in HSE06's gap passes into these energies.", "At a charge of −1 the extra electrons spread widely from each of the search's usual starting structures that settled in PBEsol, whose conduction band lies too low. So four distorted starting structures were relaxed again at a k-point where that band lies 0.82 eV higher. The lowest structure that kept those electrons localised was relaxed in r²SCAN at the usual k-point, and kept them there too.", "At a charge of 0 the electron is loosely trapped. In our tests such ones came out up to 1.1 eV deeper than in HSE06, so that charge's energy and levels aren't settled.", "These numbers aren't settled, and are only for information. With the Fermi level at the valence-band top, the formation energy came out at 1.55 eV at a charge of 0. A localised carrier's energy is from an orbital of the distorted cell without it, and moves with its band edge from r²SCAN to HSE06. Counted from the valence-band top, the runs put the level (+1/0) at 6.06 eV.", "O₂ is taken as no richer than at 1000 K and 1 bar, and all else is at 0 K. With the Fermi level less than 4.51 eV above the valence-band top its energy is below zero, so it would form until it had pushed the Fermi level back.", "Only the nearest neighbours are listed, so longer bonds may be left out. HSE06 often makes so wide a gap too narrow, by a few tenths of an eV or, in the widest, by over 2 eV, so levels may lie further from one edge or both than is given, and one just inside the true gap may be missed. The edges' error also passes into the formation energies of charged states, and of those with a shallow or localised carrier."]}, "run_times": {"this_property": ["Our DFT code, r²SCAN single point (50 atoms, 16 k-points): 23 s on 4 vCPUs (AMD EPYC).", "Our DFT code, HSE06 single point with band energies (50 atoms, 16 k-points, bands at 2 k-points): 3.1 min on 32 vCPUs (AMD EPYC).", "Our DFT code, r²SCAN single point with band energies (50 atoms, 36 k-points, bands at 4 k-points): 26 s on 16 vCPUs (AMD EPYC).", "Our DFT code, r²SCAN DFPT Γ-point phonons, permittivity and Born charges with their ground state (50 atoms, 16 k-points, further k-points of its own for the field's response): 2.2 min on 16 vCPUs (AMD EPYC).", "pydefect, finite-size charge corrections, 19 runs: 2 to 4 s each on 4 vCPUs, summing to 57 s.", "Our DFT code, r²SCAN single point, 4 runs (100 atoms, 1 k-point): from 14 s to 32 s (charged cell) on 4 vCPUs (Intel Xeon), summing to 1.8 min.", "Our DFT code, r²SCAN single point with band energies (50 atoms, 36 k-points, bands at 12 k-points): 52 s on 4 vCPUs (Intel Xeon).", "Its runs, timed or not, include those on the perfect crystal, and any on an element, but not those behind its hull of competing phases."]}}